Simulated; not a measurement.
{"formula": "LiPt(SO4)2", "space_group": "C2/m", "property": "magnetic ground state among collinear orders", "method": {"name": "r²SCAN", "program": "dft", "known_error": "On insulators without a U in our tests, it told rightly whether a magnet has a net moment or is an antiferromagnet in 124 of 135, missed measured ordered moments by 0.4 μB on average, and gave an order to 9 of 22 that really have none. Its competing phases and elements may have used any of our builds. Put on one zero, their energies agreed within 0.13 meV per atom in nine of ten, but about one magnetic run in fifty ended in another state."}, "notes": ["The moments are spins alone, and a site's is that within a sphere whose radius is about 0.4 of its atom's shortest bond.", "A label such as O2 counts that element's sites, in the structure's order.", "The values with spin–orbit coupling rest on a further run, with no atom moved and the spins started along c. All the others leave it out.", "The magnetic orders were compared without spin–orbit coupling, which is strong on Pt, and can change which is lowest."], "caution": "Some of these results are doubtful; see the notes after them.", "values": {"magnetic_order": "antiferromagnetic", "kind_of_order_is_decided_in_this_method": true, "net_moment_μB_per_formula_unit": 0.0, "site_moments_μB": {"Pt": [0.54, -0.54], "O2": [0.07, -0.07]}, "with_spin_orbit": {"sizes_of_spin_moments_μB": {"Pt": 0.53}}, "without_it_on_the_same_k_points": {"sizes_of_spin_moments_μB": {"Pt": 0.54}}, "list_of_orders": [{"order": "the ground state's order (spins opposed in all of the Pt–Pt pairs at 4.88 Å and all at 6.58 Å)", "energy_meV_per_magnetic_atom": -8.6}, {"order": "spins opposed in all of the Pt–Pt pairs at 4.88 Å and none at 6.58 Å", "energy_meV_per_magnetic_atom": -8.5}, {"order": "spins opposed in half of the Pt–Pt pairs at 4.88 Å and none at 6.58 Å", "energy_meV_per_magnetic_atom": -6.1}, {"order": "spins opposed in half of the Pt–Pt pairs at 4.88 Å and all at 6.58 Å", "energy_meV_per_magnetic_atom": -6.1}, {"order": "parallel spins", "energy_meV_per_magnetic_atom": 0}]}, "structure": {"cell": {"a": 8.308, "b": 5.126, "c": 6.585, "beta": 95.78}, "sites": [["Li", "2a", 0, 0, 0], ["Pt", "2c", 0, 0, 0.5], ["S", "4i", 0.3467, 0, 0.2723], ["O", "4i", 0.2363, 0, 0.0903], ["O", "4i", 0.2752, 0, 0.4652], ["O", "8j", 0.0424, 0.2621, 0.734]], "relaxed_in": "r²SCAN", "starting_structure": "a calculated one from the Alexandria database"}, "ground_state": {"method": "r²SCAN", "program": "dft", "energy_above_hull_meV_per_atom": 38}, "notes_on_the_results": {"notes": ["By their coarse meshes of k-points, the list's energies can be several meV off.", "Spins are opposed in all of the Pt–Pt pairs at 4.88 Å and in none at 5.13 Å.", "This is the lowest state found from seven collinear starts. The list's distances and energies, per Pt, are from rougher runs with fewer k-points, on the structure relaxed from parallel spins. With the full k-points, and relaxed only where that promised a gain, this state lies 8.6 meV per Pt below parallel spins. Relaxing this order promised next to no gain, so its structure is the one to which the parallel start relaxed. The list leaves out further states, from 0.0 up.", "Without a U, the gap in r²SCAN of a compound with moments on an open d shell can be several times too narrow."]}}